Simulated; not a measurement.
{"formula": "MgCr2Pd8", "space_group": "C2/m", "property": "magnetocrystalline anisotropy and orbital moments", "method": {"name": "r²SCAN with spin–orbit coupling, in the projected form, by second variation, summed by tetrahedra", "program": "dft", "known_error": "On 20 ferromagnetic metals in our tests, given their measured structures and orders, it had the measured easy direction for 16 and the anisotropy constant within a factor of two for 10, but another order can reverse its sign. r²SCAN has no unique form for spins that can tilt. On 60 random magnets with small cells, in the DFT code but with smearing, older PAW data and coarser k-meshes, the spin–orbit part in its multicollinear form, which we trust less, differed from the projected form's by a median of 21%, and had the other sign for 6. In the projected form, second variation came within 10% of self-consistent runs for 56 of the 58 of those that had both."}, "notes": ["In the calculated order, spins are opposed in all of the Cr–Cr pairs at 2.84 Å and in none at 3.95 Å. The real crystal's pattern can be another.", "The anisotropy is for 0 K, and includes the dipolar energy. We haven't tested the orbital moments against measurements.", "An element's sites are numbered as they come in the structure.", "The remaining notes are on the crystal's structure and ground state.", "r²SCAN puts the magnetic metals Cr, Fe and Co too low in energy beside many of their compounds, so one that has been made can seem unstable, most of all where that element is among its competing phases.", "A non-collinear magnetic order, of which none was calculated, may be lower.", "r²SCAN can give a metal moments that are too large, or that the real one lacks, and can choose the wrong order."], "caution": "Some of these results are doubtful; see the notes after them.", "structure": {"cell": {"a": 13.945, "b": 3.953, "c": 6.193, "beta": 106.26}, "sites": [["Mg", "2a", 0, 0, 0], ["Cr", "4i", 0.274, 0, 0.3588], ["Pd", "4i", 0.096, 0, 0.4608], ["Pd", "4i", 0.1816, 0, 0.9179], ["Pd", "4i", 0.3581, 0, 0.8059], ["Pd", "4i", 0.4548, 0, 0.2718]], "relaxed_in": "r²SCAN", "starting_structure": "a calculated one from the Alexandria database"}, "values": {"anisotropy_constant_MJ_per_m3": 0.001, "anisotropy_energy_meV_per_magnetic_atom": 0.0005, "hard_axis": "[−0.61 0 1]", "direction_is_clear_of_the_k_point_error": false, "orbital_moments_μB": {"spins along b": {"Cr": 0.021, "Pd1": 0.004, "Pd2": 0.005, "Pd3": 0.003}, "spins along [0.37 0 1]": {"Cr": 0.009, "Pd1": 0.003, "Pd2": -0.005, "Pd3": -0.008}}}, "ground_state": {"method": "r²SCAN", "program": "dft", "energy_above_hull_meV_per_atom": 17, "magnetic_order": "antiferromagnetic"}, "notes_on_the_results": {"notes": ["Spin–orbit coupling is added to the collinear state by second variation. In r²SCAN the spin moments within atomic spheres are Cr ±3.25, Pd1 ±0.04 μB.", "The easiest direction comes out as b. Spins along [0.37 0 1] cost 0.0005 meV per magnetic atom more, and along [−0.61 0 1], the hardest, 0.3266. The barrier between the first two is K = 0.001 MJ/m³, to within about 0.051 from the k-points and how they are summed. K is too near its error, so which direction is easier isn't settled.", "In meV per magnetic atom, the energy along [0.37 0 1] less that along b is made of +0.0048 from spin–orbit coupling in second variation with smearing, −0.0006 from removing the smearing and −0.0036 from the dipolar fields between the atoms (without a sample's shape). Half the change in each element's spin–orbit energy is Mg +0.0004, Cr −0.0651, Pd +0.0575. That splits what two elements cause together equally between them, and would add up to the first part if second order were exact.", "Orbital moments are means over a site's atoms, projected on orthogonalised (Löwdin) atomic orbitals, in second variation, and positive where parallel to the atom's spin.", "The elements' parts nearly cancel, so second variation may be far off a self-consistent result.", "The dipolar part is summed over the spin density of the run without spin–orbit coupling. It leaves out each atom's field on itself, taking an atom to be all the points that lie nearest to it. With touching spheres as the atoms, it would be −0.0034 meV per magnetic atom, in place of −0.0036.", "In its projected form, r²SCAN sees the spin density only along the direction that is being tested, so a tilt of the spins away from that direction has no exchange field.", "The finest k-mesh has 7,290 points. The directions' energies are summed on it by tetrahedra, which have no smearing but converge more slowly with the k-mesh. The density, the spin and orbital moments and the elements' shares have a Gaussian smearing of 0.1 eV. The PAW data and the cutoff, of 528 eV, are the defaults of the DFT code."]}, "run_times": {"this_property": ["r²SCAN single point (11 atoms, 270 k-points, spin-polarised): 84 s on 8 vCPUs (Intel Xeon).", "NumPy and SciPy, dipolar sum over the spin density: 9 s on 8 vCPUs (Intel Xeon).", "r²SCAN single point with force-theorem magnetic anisotropy, continued from the converged state, 2 runs (11 atoms, 270 k-points, spin-polarised): 19 min (2,160-point k-mesh for the non-self-consistent bands) and 53 min (7,290-point k-mesh for the non-self-consistent bands) on 8 vCPUs (Intel Xeon).", "Together these used 9.9 vCPU-hours."]}}